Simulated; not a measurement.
{"series": "dissociative adsorption, as the reaction changes (crystal: Ge; face: (001)-2×1; cover of the other sites: none; at the two atoms of one dimer (bare Ge and bare Ge))", "what_changes": "the reaction", "about": "These values are gathered from the members' own records, and the series may have further members that aren't given here. A pair of members is compared in the methods that have both. The methods disagree on it if two put it in opposite orders, each by more than any stated margin, and it's otherwise too close to tell if one is within that margin. Signs are counted likewise. A percentage is null where the mean size is within the margin. Agreement between methods doesn't show that they're right.", "quantities": [{"quantity": "the barrier from the lowest earlier minimum on the surface to the saddle, in eV", "methods_and_checks": ["Plane-wave PAW DFT on slabs in the DFT code, with no zero-point terms. A learned potential proposed the structures, r²SCAN+rVV10 converged them, and any other method is a single point on those. This sort of step missed our check against measurements. Against 3 measured activation energies of hydrides' and HCl's sticking on Si(001) and Ge(001), with zero-point terms added and the lowest of our mechanisms for each, r²SCAN+rVV10 was off by 0.33 eV on average (98% of their mean size), and too low in each. On the same structures the error was 0.26 eV (77%) in HSE06-D3(BJ), 0.21 eV (62%) in rev-vdW-DF2, 0.19 eV (57%) in RPBE. An apparent activation energy of sticking is only a rough measure of the saddle's energy from the gas. RPBE has no dispersion term, so can put a state that dispersion binds, as it does a large adsorbed molecule, far too high. The methods' agreement is therefore also counted without it."], "members": [{"member": "AsH₂C(CH₃)₃(g) → AsHC(CH₃)₃* + H*", "r²SCAN+rVV10": 0.69, "HSE06-D3(BJ)": 0.81, "rev-vdW-DF2": 0.7, "RPBE": 0.67}, {"member": "AsH₃(g) → AsH₂* + H*", "r²SCAN+rVV10": 0.7, "HSE06-D3(BJ)": 0.8, "rev-vdW-DF2": 0.72, "RPBE": 0.72}, {"member": "BH₃(g) → BH₂* + H*", "note": "Its own record lists a doubt. In its lowest product a fragment is also bonded to a further atom of the surface, and other members may have missed such a form.", "r²SCAN+rVV10": 0.13, "HSE06-D3(BJ)": 0.14, "rev-vdW-DF2": 0.18, "RPBE": 0.18}, {"member": "GeH₃CH₃(g) → GeH₂CH₃* + H*", "r²SCAN+rVV10": 0.64, "HSE06-D3(BJ)": 0.72, "rev-vdW-DF2": 0.69, "RPBE": 0.56}, {"member": "GeH₃C₄H₉(g) → GeH₂C₄H₉* + H*", "r²SCAN+rVV10": 0.59, "HSE06-D3(BJ)": 0.65, "rev-vdW-DF2": 0.63, "RPBE": 0.57}, {"member": "GeH₃SiH₃(g) → GeH₂SiH₃* + H*", "r²SCAN+rVV10": 0.55, "HSE06-D3(BJ)": 0.65, "rev-vdW-DF2": 0.61, "RPBE": 0.49}, {"member": "GeH₄(g) → GeH₃* + H*", "r²SCAN+rVV10": 0.62, "HSE06-D3(BJ)": 0.72, "rev-vdW-DF2": 0.67, "RPBE": 0.56}, {"member": "Ge₂H₆(g) → Ge₂H₅* + H*", "r²SCAN+rVV10": 0.56, "HSE06-D3(BJ)": 0.68, "rev-vdW-DF2": 0.62, "RPBE": 0.57}, {"member": "H₂O(g) → OH* + H*", "r²SCAN+rVV10": 0.79, "HSE06-D3(BJ)": 0.94, "rev-vdW-DF2": 0.83, "RPBE": 0.91}, {"member": "H₂S(g) → SH* + H*", "r²SCAN+rVV10": 0.32, "HSE06-D3(BJ)": 0.42, "rev-vdW-DF2": 0.38, "RPBE": 0.38}, {"member": "H₂Se(g) → SeH* + H*", "r²SCAN+rVV10": 0.19, "HSE06-D3(BJ)": 0.26, "rev-vdW-DF2": 0.24, "RPBE": 0.23}, {"member": "NH₃(g) → NH₂* + H*", "r²SCAN+rVV10": 1.32, "HSE06-D3(BJ)": 1.44, "rev-vdW-DF2": 1.34, "RPBE": 1.4}, {"member": "PH₂C(CH₃)₃(g) → PHC(CH₃)₃* + H*", "r²SCAN+rVV10": 0.89, "HSE06-D3(BJ)": 1.01, "rev-vdW-DF2": 0.87, "RPBE": 0.79}, {"member": "PH₃(g) → PH₂* + H*", "r²SCAN+rVV10": 0.85, "HSE06-D3(BJ)": 0.97, "rev-vdW-DF2": 0.88, "RPBE": 0.87}, {"member": "SbH₃(g) → SbH₂* + H*", "note": "Its own record lists a doubt.", "r²SCAN+rVV10": 0.61, "HSE06-D3(BJ)": 0.69, "rev-vdW-DF2": 0.62, "RPBE": 0.61}, {"member": "SiHCl₃(g) → SiCl₃* + H*", "r²SCAN+rVV10": 0.58, "HSE06-D3(BJ)": 0.68, "rev-vdW-DF2": 0.59, "RPBE": 0.4}, {"member": "SiH₂Cl₂(g) → SiHCl₂* + H*", "r²SCAN+rVV10": 0.49, "HSE06-D3(BJ)": 0.58, "rev-vdW-DF2": 0.61, "RPBE": 0.58}, {"member": "SiH₃CH₃(g) → SiH₂CH₃* + H*", "r²SCAN+rVV10": 0.6, "HSE06-D3(BJ)": 0.72, "rev-vdW-DF2": 0.69, "RPBE": 0.5}, {"member": "SiH₃Cl(g) → SiH₂Cl* + H*", "r²SCAN+rVV10": 0.41, "HSE06-D3(BJ)": 0.47, "rev-vdW-DF2": 0.54, "RPBE": 0.57}, {"member": "SiH₄(g) → SiH₃* + H*", "r²SCAN+rVV10": 0.57, "HSE06-D3(BJ)": 0.68, "rev-vdW-DF2": 0.68, "RPBE": 0.54}, {"member": "Si₂H₆(g) → Si₂H₅* + H*", "r²SCAN+rVV10": 0.49, "HSE06-D3(BJ)": 0.63, "rev-vdW-DF2": 0.57, "RPBE": 0.33}, {"member": "Si₃H₈(g) → SiH(SiH₃)₂* + H*", "r²SCAN+rVV10": 0.47, "HSE06-D3(BJ)": 0.64, "rev-vdW-DF2": 0.55, "RPBE": 0.27}, {"member": "Si₃H₈(g) → Si₃H₇* + H*", "r²SCAN+rVV10": 0.49, "HSE06-D3(BJ)": 0.65, "rev-vdW-DF2": 0.56, "RPBE": 0.33}, {"member": "SnH₄(g) → SnH₃* + H*", "note": "Its own record lists a doubt.", "r²SCAN+rVV10": 0.16, "HSE06-D3(BJ)": 0.21, "rev-vdW-DF2": 0.24, "RPBE": 0.25}], "agreement": {"margin": 0.03, "all methods but RPBE": {"on_each_member's_sign": {"agree": 24, "disagree": 0}, "on_each_pair's_order": {"agree": 214, "disagree": 4, "too_close_to_tell": 58}}, "all methods": {"on_each_member's_sign": {"agree": 24, "disagree": 0}, "on_each_pair's_order": {"agree": 190, "disagree": 26, "too_close_to_tell": 60}}, "HSE06-D3(BJ) against r²SCAN+rVV10": {"on_each_member's_sign": {"agree": 24, "disagree": 0}, "on_each_pair's_order": {"agree": 233, "disagree": 0, "too_close_to_tell": 43}, "mean_difference": 0.102, "mean_absolute_difference_as_percent_of_the_mean_size": 17.9, "mean_absolute_difference_in_changes_between_members_as_percent_of_their_mean_size": 15.2}, "rev-vdW-DF2 against r²SCAN+rVV10": {"on_each_member's_sign": {"agree": 24, "disagree": 0}, "on_each_pair's_order": {"agree": 223, "disagree": 1, "too_close_to_tell": 52}, "mean_difference": 0.0542, "mean_absolute_difference_as_percent_of_the_mean_size": 9.8, "mean_absolute_difference_in_changes_between_members_as_percent_of_their_mean_size": 15.8}, "RPBE against r²SCAN+rVV10": {"on_each_member's_sign": {"agree": 24, "disagree": 0}, "on_each_pair's_order": {"agree": 211, "disagree": 17, "too_close_to_tell": 48}, "mean_difference": -0.0179, "mean_absolute_difference_as_percent_of_the_mean_size": 13.9, "mean_absolute_difference_in_changes_between_members_as_percent_of_their_mean_size": 42.5}}}, {"quantity": "the largest rise on the whole way from the reactants to the products, any desorption included, in eV", "methods_and_checks": ["Plane-wave PAW DFT on slabs in the DFT code, with no zero-point terms. A learned potential proposed the structures, r²SCAN+rVV10 converged them, and any other method is a single point on those. This sort of step missed our check against measurements. Against 3 measured activation energies of hydrides' and HCl's sticking on Si(001) and Ge(001), with zero-point terms added and the lowest of our mechanisms for each, r²SCAN+rVV10 was off by 0.33 eV on average (98% of their mean size), and too low in each. On the same structures the error was 0.26 eV (77%) in HSE06-D3(BJ), 0.21 eV (62%) in rev-vdW-DF2, 0.19 eV (57%) in RPBE. An apparent activation energy of sticking is only a rough measure of the saddle's energy from the gas. RPBE has no dispersion term, so can put a state that dispersion binds, as it does a large adsorbed molecule, far too high. The methods' agreement is therefore also counted without it."], "members": [{"member": "AsH₂C(CH₃)₃(g) → AsHC(CH₃)₃* + H*", "r²SCAN+rVV10": 0.69, "HSE06-D3(BJ)": 0.81, "rev-vdW-DF2": 0.7, "RPBE": 0.67}, {"member": "AsH₃(g) → AsH₂* + H*", "r²SCAN+rVV10": 0.7, "HSE06-D3(BJ)": 0.8, "rev-vdW-DF2": 0.72, "RPBE": 0.72}, {"member": "BH₃(g) → BH₂* + H*", "note": "Its own record lists a doubt. In its lowest product a fragment is also bonded to a further atom of the surface, and other members may have missed such a form.", "r²SCAN+rVV10": 0.13, "HSE06-D3(BJ)": 0.14, "rev-vdW-DF2": 0.18, "RPBE": 0.18}, {"member": "GeH₃CH₃(g) → GeH₂CH₃* + H*", "r²SCAN+rVV10": 0.64, "HSE06-D3(BJ)": 0.72, "rev-vdW-DF2": 0.69, "RPBE": 0.72}, {"member": "GeH₃C₄H₉(g) → GeH₂C₄H₉* + H*", "r²SCAN+rVV10": 0.59, "HSE06-D3(BJ)": 0.65, "rev-vdW-DF2": 0.63, "RPBE": 0.76}, {"member": "GeH₃SiH₃(g) → GeH₂SiH₃* + H*", "r²SCAN+rVV10": 0.55, "HSE06-D3(BJ)": 0.65, "rev-vdW-DF2": 0.61, "RPBE": 0.68}, {"member": "GeH₄(g) → GeH₃* + H*", "r²SCAN+rVV10": 0.62, "HSE06-D3(BJ)": 0.72, "rev-vdW-DF2": 0.67, "RPBE": 0.73}, {"member": "Ge₂H₆(g) → Ge₂H₅* + H*", "r²SCAN+rVV10": 0.56, "HSE06-D3(BJ)": 0.68, "rev-vdW-DF2": 0.62, "RPBE": 0.76}, {"member": "H₂O(g) → OH* + H*", "r²SCAN+rVV10": 0.79, "HSE06-D3(BJ)": 0.94, "rev-vdW-DF2": 0.83, "RPBE": 0.91}, {"member": "H₂S(g) → SH* + H*", "r²SCAN+rVV10": 0.32, "HSE06-D3(BJ)": 0.42, "rev-vdW-DF2": 0.38, "RPBE": 0.38}, {"member": "H₂Se(g) → SeH* + H*", "r²SCAN+rVV10": 0.19, "HSE06-D3(BJ)": 0.26, "rev-vdW-DF2": 0.24, "RPBE": 0.23}, {"member": "NH₃(g) → NH₂* + H*", "r²SCAN+rVV10": 1.32, "HSE06-D3(BJ)": 1.44, "rev-vdW-DF2": 1.34, "RPBE": 1.4}, {"member": "PH₂C(CH₃)₃(g) → PHC(CH₃)₃* + H*", "r²SCAN+rVV10": 0.89, "HSE06-D3(BJ)": 1.01, "rev-vdW-DF2": 0.87, "RPBE": 0.79}, {"member": "PH₃(g) → PH₂* + H*", "r²SCAN+rVV10": 0.85, "HSE06-D3(BJ)": 0.97, "rev-vdW-DF2": 0.88, "RPBE": 0.87}, {"member": "SbH₃(g) → SbH₂* + H*", "note": "Its own record lists a doubt.", "r²SCAN+rVV10": 0.61, "HSE06-D3(BJ)": 0.69, "rev-vdW-DF2": 0.62, "RPBE": 0.61}, {"member": "SiHCl₃(g) → SiCl₃* + H*", "r²SCAN+rVV10": 0.58, "HSE06-D3(BJ)": 0.68, "rev-vdW-DF2": 0.59, "RPBE": 0.79}, {"member": "SiH₂Cl₂(g) → SiHCl₂* + H*", "r²SCAN+rVV10": 0.49, "HSE06-D3(BJ)": 0.58, "rev-vdW-DF2": 0.61, "RPBE": 0.73}, {"member": "SiH₃CH₃(g) → SiH₂CH₃* + H*", "r²SCAN+rVV10": 0.6, "HSE06-D3(BJ)": 0.72, "rev-vdW-DF2": 0.69, "RPBE": 0.77}, {"member": "SiH₃Cl(g) → SiH₂Cl* + H*", "r²SCAN+rVV10": 0.41, "HSE06-D3(BJ)": 0.47, "rev-vdW-DF2": 0.54, "RPBE": 0.64}, {"member": "SiH₄(g) → SiH₃* + H*", "r²SCAN+rVV10": 0.57, "HSE06-D3(BJ)": 0.68, "rev-vdW-DF2": 0.68, "RPBE": 0.75}, {"member": "Si₂H₆(g) → Si₂H₅* + H*", "r²SCAN+rVV10": 0.49, "HSE06-D3(BJ)": 0.63, "rev-vdW-DF2": 0.57, "RPBE": 0.72}, {"member": "Si₃H₈(g) → SiH(SiH₃)₂* + H*", "r²SCAN+rVV10": 0.47, "HSE06-D3(BJ)": 0.64, "rev-vdW-DF2": 0.55, "RPBE": 0.75}, {"member": "Si₃H₈(g) → Si₃H₇* + H*", "r²SCAN+rVV10": 0.49, "HSE06-D3(BJ)": 0.65, "rev-vdW-DF2": 0.56, "RPBE": 0.82}, {"member": "SnH₄(g) → SnH₃* + H*", "note": "Its own record lists a doubt.", "r²SCAN+rVV10": 0.16, "HSE06-D3(BJ)": 0.21, "rev-vdW-DF2": 0.24, "RPBE": 0.25}], "agreement": {"margin": 0.03, "all methods but RPBE": {"on_each_member's_sign": {"agree": 24, "disagree": 0}, "on_each_pair's_order": {"agree": 214, "disagree": 4, "too_close_to_tell": 58}}, "all methods": {"on_each_member's_sign": {"agree": 24, "disagree": 0}, "on_each_pair's_order": {"agree": 166, "disagree": 46, "too_close_to_tell": 64}}, "HSE06-D3(BJ) against r²SCAN+rVV10": {"on_each_member's_sign": {"agree": 24, "disagree": 0}, "on_each_pair's_order": {"agree": 233, "disagree": 0, "too_close_to_tell": 43}, "mean_difference": 0.102, "mean_absolute_difference_as_percent_of_the_mean_size": 17.9, "mean_absolute_difference_in_changes_between_members_as_percent_of_their_mean_size": 15.2}, "rev-vdW-DF2 against r²SCAN+rVV10": {"on_each_member's_sign": {"agree": 24, "disagree": 0}, "on_each_pair's_order": {"agree": 223, "disagree": 1, "too_close_to_tell": 52}, "mean_difference": 0.0542, "mean_absolute_difference_as_percent_of_the_mean_size": 9.8, "mean_absolute_difference_in_changes_between_members_as_percent_of_their_mean_size": 15.8}, "RPBE against r²SCAN+rVV10": {"on_each_member's_sign": {"agree": 24, "disagree": 0}, "on_each_pair's_order": {"agree": 173, "disagree": 41, "too_close_to_tell": 62}, "mean_difference": 0.122, "mean_absolute_difference_as_percent_of_the_mean_size": 23.0, "mean_absolute_difference_in_changes_between_members_as_percent_of_their_mean_size": 45.2}}}, {"quantity": "the saddle's energy from the gas, in eV", "methods_and_checks": ["Plane-wave PAW DFT on slabs in the DFT code, with no zero-point terms. A learned potential proposed the structures, r²SCAN+rVV10 converged them, and any other method is a single point on those. This sort of step missed our check against measurements. Against 3 measured activation energies of hydrides' and HCl's sticking on Si(001) and Ge(001), with zero-point terms added and the lowest of our mechanisms for each, r²SCAN+rVV10 was off by 0.33 eV on average (98% of their mean size), and too low in each. On the same structures the error was 0.26 eV (77%) in HSE06-D3(BJ), 0.21 eV (62%) in rev-vdW-DF2, 0.19 eV (57%) in RPBE. An apparent activation energy of sticking is only a rough measure of the saddle's energy from the gas. RPBE has no dispersion term, so can put a state that dispersion binds, as it does a large adsorbed molecule, far too high. The methods' agreement is therefore also counted without it."], "members": [{"member": "AsH₂C(CH₃)₃(g) → AsHC(CH₃)₃* + H*", "r²SCAN+rVV10": -0.6, "HSE06-D3(BJ)": -0.68, "rev-vdW-DF2": -0.32, "RPBE": 0.41}, {"member": "AsH₃(g) → AsH₂* + H*", "r²SCAN+rVV10": -0.12, "HSE06-D3(BJ)": -0.17, "rev-vdW-DF2": 0.1, "RPBE": 0.51}, {"member": "BH₃(g) → BH₂* + H*", "note": "Its own record lists a doubt. In its lowest product a fragment is also bonded to a further atom of the surface, and other members may have missed such a form.", "r²SCAN+rVV10": -1.35, "HSE06-D3(BJ)": -1.31, "rev-vdW-DF2": -1.01, "RPBE": -0.69}, {"member": "GeH₃CH₃(g) → GeH₂CH₃* + H*", "r²SCAN+rVV10": 0.07, "HSE06-D3(BJ)": 0.05, "rev-vdW-DF2": 0.24, "RPBE": 0.72}, {"member": "GeH₃C₄H₉(g) → GeH₂C₄H₉* + H*", "r²SCAN+rVV10": -0.16, "HSE06-D3(BJ)": -0.24, "rev-vdW-DF2": 0.01, "RPBE": 0.76}, {"member": "GeH₃SiH₃(g) → GeH₂SiH₃* + H*", "r²SCAN+rVV10": -0.06, "HSE06-D3(BJ)": -0.13, "rev-vdW-DF2": 0.1, "RPBE": 0.68}, {"member": "GeH₄(g) → GeH₃* + H*", "r²SCAN+rVV10": 0.22, "HSE06-D3(BJ)": 0.22, "rev-vdW-DF2": 0.36, "RPBE": 0.73}, {"member": "Ge₂H₆(g) → Ge₂H₅* + H*", "r²SCAN+rVV10": -0.05, "HSE06-D3(BJ)": -0.11, "rev-vdW-DF2": 0.11, "RPBE": 0.76}, {"member": "H₂O(g) → OH* + H*", "r²SCAN+rVV10": 0.14, "HSE06-D3(BJ)": 0.37, "rev-vdW-DF2": 0.35, "RPBE": 0.72}, {"member": "H₂S(g) → SH* + H*", "r²SCAN+rVV10": -0.47, "HSE06-D3(BJ)": -0.41, "rev-vdW-DF2": -0.29, "RPBE": 0.12}, {"member": "H₂Se(g) → SeH* + H*", "r²SCAN+rVV10": -0.68, "HSE06-D3(BJ)": -0.69, "rev-vdW-DF2": -0.5, "RPBE": -0.08}, {"member": "NH₃(g) → NH₂* + H*", "r²SCAN+rVV10": 0.12, "HSE06-D3(BJ)": 0.28, "rev-vdW-DF2": 0.36, "RPBE": 0.77}, {"member": "PH₂C(CH₃)₃(g) → PHC(CH₃)₃* + H*", "r²SCAN+rVV10": -0.66, "HSE06-D3(BJ)": -0.68, "rev-vdW-DF2": -0.37, "RPBE": 0.4}, {"member": "PH₃(g) → PH₂* + H*", "r²SCAN+rVV10": -0.19, "HSE06-D3(BJ)": -0.16, "rev-vdW-DF2": 0.06, "RPBE": 0.47}, {"member": "SbH₃(g) → SbH₂* + H*", "note": "Its own record lists a doubt.", "r²SCAN+rVV10": -0.22, "HSE06-D3(BJ)": -0.33, "rev-vdW-DF2": -0.01, "RPBE": 0.42}, {"member": "SiHCl₃(g) → SiCl₃* + H*", "r²SCAN+rVV10": 0.1, "HSE06-D3(BJ)": 0.0, "rev-vdW-DF2": 0.18, "RPBE": 0.79}, {"member": "SiH₂Cl₂(g) → SiHCl₂* + H*", "r²SCAN+rVV10": 0.05, "HSE06-D3(BJ)": -0.01, "rev-vdW-DF2": 0.21, "RPBE": 0.73}, {"member": "SiH₃CH₃(g) → SiH₂CH₃* + H*", "r²SCAN+rVV10": 0.09, "HSE06-D3(BJ)": 0.08, "rev-vdW-DF2": 0.31, "RPBE": 0.77}, {"member": "SiH₃Cl(g) → SiH₂Cl* + H*", "r²SCAN+rVV10": 0.04, "HSE06-D3(BJ)": 0.01, "rev-vdW-DF2": 0.24, "RPBE": 0.64}, {"member": "SiH₄(g) → SiH₃* + H*", "r²SCAN+rVV10": 0.2, "HSE06-D3(BJ)": 0.2, "rev-vdW-DF2": 0.4, "RPBE": 0.75}, {"member": "Si₂H₆(g) → Si₂H₅* + H*", "r²SCAN+rVV10": -0.06, "HSE06-D3(BJ)": -0.13, "rev-vdW-DF2": 0.14, "RPBE": 0.72}, {"member": "Si₃H₈(g) → SiH(SiH₃)₂* + H*", "r²SCAN+rVV10": -0.28, "HSE06-D3(BJ)": -0.42, "rev-vdW-DF2": -0.09, "RPBE": 0.75}, {"member": "Si₃H₈(g) → Si₃H₇* + H*", "r²SCAN+rVV10": -0.26, "HSE06-D3(BJ)": -0.42, "rev-vdW-DF2": -0.07, "RPBE": 0.82}, {"member": "SnH₄(g) → SnH₃* + H*", "note": "Its own record lists a doubt.", "r²SCAN+rVV10": -0.38, "HSE06-D3(BJ)": -0.41, "rev-vdW-DF2": -0.17, "RPBE": 0.22}], "agreement": {"margin": 0.03, "all methods but RPBE": {"on_each_member's_sign": {"agree": 14, "disagree": 5, "too_close_to_tell": 5}, "on_each_pair's_order": {"agree": 239, "disagree": 5, "too_close_to_tell": 32}}, "all methods": {"on_each_member's_sign": {"agree": 8, "disagree": 13, "too_close_to_tell": 3}, "on_each_pair's_order": {"agree": 162, "disagree": 48, "too_close_to_tell": 66}}, "HSE06-D3(BJ) against r²SCAN+rVV10": {"on_each_member's_sign": {"agree": 21, "disagree": 0, "too_close_to_tell": 3}, "on_each_pair's_order": {"agree": 243, "disagree": 4, "too_close_to_tell": 29}, "mean_difference": -0.0242, "mean_absolute_difference_as_percent_of_the_mean_size": 24.7, "mean_absolute_difference_in_changes_between_members_as_percent_of_their_mean_size": 24.0}, "rev-vdW-DF2 against r²SCAN+rVV10": {"on_each_member's_sign": {"agree": 17, "disagree": 5, "too_close_to_tell": 2}, "on_each_pair's_order": {"agree": 251, "disagree": 1, "too_close_to_tell": 24}, "mean_difference": 0.202, "mean_absolute_difference_as_percent_of_the_mean_size": 73.8, "mean_absolute_difference_in_changes_between_members_as_percent_of_their_mean_size": 15.0}, "RPBE against r²SCAN+rVV10": {"on_each_member's_sign": {"agree": 11, "disagree": 13}, "on_each_pair's_order": {"agree": 176, "disagree": 41, "too_close_to_tell": 59}, "mean_difference": 0.725, "mean_absolute_difference_as_percent_of_the_mean_size": 264.8, "mean_absolute_difference_in_changes_between_members_as_percent_of_their_mean_size": 47.6}}}, {"quantity": "the adsorption energy, in eV", "methods_and_checks": ["Plane-wave PAW DFT on slabs in the DFT code, with no zero-point terms. A learned potential proposed the structures, r²SCAN+rVV10 converged them, and any other method is a single point on those. This sort of step missed our check against measurements. Against 3 measured activation energies of hydrides' and HCl's sticking on Si(001) and Ge(001), with zero-point terms added and the lowest of our mechanisms for each, r²SCAN+rVV10 was off by 0.33 eV on average (98% of their mean size), and too low in each. On the same structures the error was 0.26 eV (77%) in HSE06-D3(BJ), 0.21 eV (62%) in rev-vdW-DF2, 0.19 eV (57%) in RPBE. An apparent activation energy of sticking is only a rough measure of the saddle's energy from the gas. RPBE has no dispersion term, so can put a state that dispersion binds, as it does a large adsorbed molecule, far too high. The methods' agreement is therefore also counted without it."], "members": [{"member": "AsH₂C(CH₃)₃(g) → AsHC(CH₃)₃* + H*", "r²SCAN+rVV10": -1.29, "HSE06-D3(BJ)": -1.5, "rev-vdW-DF2": -1.03, "RPBE": -0.27}, {"member": "AsH₃(g) → AsH₂* + H*", "r²SCAN+rVV10": -0.82, "HSE06-D3(BJ)": -0.97, "rev-vdW-DF2": -0.62, "RPBE": -0.2}, {"member": "BH₃(g) → BH₂* + H*", "note": "Its own record lists a doubt. In its lowest product a fragment is also bonded to a further atom of the surface, and other members may have missed such a form.", "r²SCAN+rVV10": -1.48, "HSE06-D3(BJ)": -1.45, "rev-vdW-DF2": -1.18, "RPBE": -0.88}, {"member": "GeH₃CH₃(g) → GeH₂CH₃* + H*", "r²SCAN+rVV10": -0.57, "HSE06-D3(BJ)": -0.67, "rev-vdW-DF2": -0.45, "RPBE": 0.16}, {"member": "GeH₃C₄H₉(g) → GeH₂C₄H₉* + H*", "r²SCAN+rVV10": -0.75, "HSE06-D3(BJ)": -0.89, "rev-vdW-DF2": -0.63, "RPBE": 0.19}, {"member": "GeH₃SiH₃(g) → GeH₂SiH₃* + H*", "r²SCAN+rVV10": -0.61, "HSE06-D3(BJ)": -0.78, "rev-vdW-DF2": -0.51, "RPBE": 0.19}, {"member": "GeH₄(g) → GeH₃* + H*", "r²SCAN+rVV10": -0.4, "HSE06-D3(BJ)": -0.5, "rev-vdW-DF2": -0.31, "RPBE": 0.17}, {"member": "Ge₂H₆(g) → Ge₂H₅* + H*", "r²SCAN+rVV10": -0.61, "HSE06-D3(BJ)": -0.79, "rev-vdW-DF2": -0.51, "RPBE": 0.2}, {"member": "H₂O(g) → OH* + H*", "r²SCAN+rVV10": -0.65, "HSE06-D3(BJ)": -0.57, "rev-vdW-DF2": -0.48, "RPBE": -0.19}, {"member": "H₂S(g) → SH* + H*", "r²SCAN+rVV10": -0.79, "HSE06-D3(BJ)": -0.83, "rev-vdW-DF2": -0.66, "RPBE": -0.26}, {"member": "H₂Se(g) → SeH* + H*", "r²SCAN+rVV10": -0.87, "HSE06-D3(BJ)": -0.95, "rev-vdW-DF2": -0.74, "RPBE": -0.32}, {"member": "NH₃(g) → NH₂* + H*", "r²SCAN+rVV10": -1.2, "HSE06-D3(BJ)": -1.16, "rev-vdW-DF2": -0.98, "RPBE": -0.63}, {"member": "PH₂C(CH₃)₃(g) → PHC(CH₃)₃* + H*", "r²SCAN+rVV10": -1.55, "HSE06-D3(BJ)": -1.69, "rev-vdW-DF2": -1.24, "RPBE": -0.39}, {"member": "PH₃(g) → PH₂* + H*", "r²SCAN+rVV10": -1.04, "HSE06-D3(BJ)": -1.13, "rev-vdW-DF2": -0.83, "RPBE": -0.4}, {"member": "SbH₃(g) → SbH₂* + H*", "note": "Its own record lists a doubt.", "r²SCAN+rVV10": -0.82, "HSE06-D3(BJ)": -1.01, "rev-vdW-DF2": -0.63, "RPBE": -0.19}, {"member": "SiHCl₃(g) → SiCl₃* + H*", "r²SCAN+rVV10": -0.48, "HSE06-D3(BJ)": -0.67, "rev-vdW-DF2": -0.41, "RPBE": 0.38}, {"member": "SiH₂Cl₂(g) → SiHCl₂* + H*", "r²SCAN+rVV10": -0.44, "HSE06-D3(BJ)": -0.59, "rev-vdW-DF2": -0.4, "RPBE": 0.15}, {"member": "SiH₃CH₃(g) → SiH₂CH₃* + H*", "r²SCAN+rVV10": -0.5, "HSE06-D3(BJ)": -0.64, "rev-vdW-DF2": -0.38, "RPBE": 0.27}, {"member": "SiH₃Cl(g) → SiH₂Cl* + H*", "r²SCAN+rVV10": -0.37, "HSE06-D3(BJ)": -0.46, "rev-vdW-DF2": -0.29, "RPBE": 0.07}, {"member": "SiH₄(g) → SiH₃* + H*", "r²SCAN+rVV10": -0.37, "HSE06-D3(BJ)": -0.48, "rev-vdW-DF2": -0.28, "RPBE": 0.21}, {"member": "Si₂H₆(g) → Si₂H₅* + H*", "r²SCAN+rVV10": -0.54, "HSE06-D3(BJ)": -0.75, "rev-vdW-DF2": -0.43, "RPBE": 0.39}, {"member": "Si₃H₈(g) → SiH(SiH₃)₂* + H*", "r²SCAN+rVV10": -0.75, "HSE06-D3(BJ)": -1.07, "rev-vdW-DF2": -0.63, "RPBE": 0.49}, {"member": "Si₃H₈(g) → Si₃H₇* + H*", "r²SCAN+rVV10": -0.75, "HSE06-D3(BJ)": -1.07, "rev-vdW-DF2": -0.63, "RPBE": 0.49}, {"member": "SnH₄(g) → SnH₃* + H*", "note": "Its own record lists a doubt.", "r²SCAN+rVV10": -0.54, "HSE06-D3(BJ)": -0.62, "rev-vdW-DF2": -0.41, "RPBE": -0.03}], "agreement": {"margin": 0.03, "all methods but RPBE": {"on_each_member's_sign": {"agree": 24, "disagree": 0}, "on_each_pair's_order": {"agree": 229, "disagree": 20, "too_close_to_tell": 27}}, "all methods": {"on_each_member's_sign": {"agree": 10, "disagree": 13, "too_close_to_tell": 1}, "on_each_pair's_order": {"agree": 160, "disagree": 82, "too_close_to_tell": 34}}, "HSE06-D3(BJ) against r²SCAN+rVV10": {"on_each_member's_sign": {"agree": 24, "disagree": 0}, "on_each_pair's_order": {"agree": 235, "disagree": 19, "too_close_to_tell": 22}, "mean_difference": -0.127, "mean_absolute_difference_as_percent_of_the_mean_size": 18.4, "mean_absolute_difference_in_changes_between_members_as_percent_of_their_mean_size": 29.2}, "rev-vdW-DF2 against r²SCAN+rVV10": {"on_each_member's_sign": {"agree": 24, "disagree": 0}, "on_each_pair's_order": {"agree": 243, "disagree": 0, "too_close_to_tell": 33}, "mean_difference": 0.147, "mean_absolute_difference_as_percent_of_the_mean_size": 19.4, "mean_absolute_difference_in_changes_between_members_as_percent_of_their_mean_size": 21.1}, "RPBE against r²SCAN+rVV10": {"on_each_member's_sign": {"agree": 10, "disagree": 13, "too_close_to_tell": 1}, "on_each_pair's_order": {"agree": 189, "disagree": 55, "too_close_to_tell": 32}, "mean_difference": 0.741, "mean_absolute_difference_as_percent_of_the_mean_size": 97.8, "mean_absolute_difference_in_changes_between_members_as_percent_of_their_mean_size": 72.6}}}, {"quantity": "the reaction energy, in eV", "methods_and_checks": ["Plane-wave PAW DFT on slabs in the DFT code, with no zero-point terms. A learned potential proposed the structures, r²SCAN+rVV10 converged them, and any other method is a single point on those. This sort of step missed our check against measurements. Against 3 measured activation energies of hydrides' and HCl's sticking on Si(001) and Ge(001), with zero-point terms added and the lowest of our mechanisms for each, r²SCAN+rVV10 was off by 0.33 eV on average (98% of their mean size), and too low in each. On the same structures the error was 0.26 eV (77%) in HSE06-D3(BJ), 0.21 eV (62%) in rev-vdW-DF2, 0.19 eV (57%) in RPBE. An apparent activation energy of sticking is only a rough measure of the saddle's energy from the gas. RPBE has no dispersion term, so can put a state that dispersion binds, as it does a large adsorbed molecule, far too high. The methods' agreement is therefore also counted without it."], "members": [{"member": "AsH₂C(CH₃)₃(g) → AsHC(CH₃)₃* + H*", "r²SCAN+rVV10": -2.03, "HSE06-D3(BJ)": -2.14, "rev-vdW-DF2": -1.61, "RPBE": -0.71}, {"member": "AsH₃(g) → AsH₂* + H*", "r²SCAN+rVV10": -1.76, "HSE06-D3(BJ)": -1.83, "rev-vdW-DF2": -1.39, "RPBE": -1.01}, {"member": "BH₃(g) → BH₂* + H*", "note": "Its own record lists a doubt. In its lowest product a fragment is also bonded to a further atom of the surface, and other members may have missed such a form.", "r²SCAN+rVV10": -1.68, "HSE06-D3(BJ)": -1.65, "rev-vdW-DF2": -1.35, "RPBE": -0.98}, {"member": "GeH₃CH₃(g) → GeH₂CH₃* + H*", "r²SCAN+rVV10": -1.76, "HSE06-D3(BJ)": -1.83, "rev-vdW-DF2": -1.38, "RPBE": -0.93}, {"member": "GeH₃C₄H₉(g) → GeH₂C₄H₉* + H*", "r²SCAN+rVV10": -1.97, "HSE06-D3(BJ)": -2.11, "rev-vdW-DF2": -1.58, "RPBE": -0.76}, {"member": "GeH₃SiH₃(g) → GeH₂SiH₃* + H*", "r²SCAN+rVV10": -1.92, "HSE06-D3(BJ)": -2.09, "rev-vdW-DF2": -1.55, "RPBE": -0.9}, {"member": "GeH₄(g) → GeH₃* + H*", "r²SCAN+rVV10": -1.64, "HSE06-D3(BJ)": -1.69, "rev-vdW-DF2": -1.27, "RPBE": -0.94}, {"member": "Ge₂H₆(g) → Ge₂H₅* + H*", "r²SCAN+rVV10": -1.99, "HSE06-D3(BJ)": -2.13, "rev-vdW-DF2": -1.59, "RPBE": -0.89}, {"member": "H₂O(g) → OH* + H*", "r²SCAN+rVV10": -1.27, "HSE06-D3(BJ)": -1.1, "rev-vdW-DF2": -0.89, "RPBE": -0.62}, {"member": "H₂S(g) → SH* + H*", "r²SCAN+rVV10": -1.73, "HSE06-D3(BJ)": -1.73, "rev-vdW-DF2": -1.37, "RPBE": -1.02}, {"member": "H₂Se(g) → SeH* + H*", "r²SCAN+rVV10": -1.95, "HSE06-D3(BJ)": -1.98, "rev-vdW-DF2": -1.58, "RPBE": -1.2}, {"member": "NH₃(g) → NH₂* + H*", "r²SCAN+rVV10": -1.01, "HSE06-D3(BJ)": -0.91, "rev-vdW-DF2": -0.63, "RPBE": -0.31}, {"member": "PH₂C(CH₃)₃(g) → PHC(CH₃)₃* + H*", "r²SCAN+rVV10": -1.84, "HSE06-D3(BJ)": -1.92, "rev-vdW-DF2": -1.42, "RPBE": -0.53}, {"member": "PH₃(g) → PH₂* + H*", "r²SCAN+rVV10": -1.57, "HSE06-D3(BJ)": -1.61, "rev-vdW-DF2": -1.2, "RPBE": -0.84}, {"member": "SbH₃(g) → SbH₂* + H*", "note": "Its own record lists a doubt.", "r²SCAN+rVV10": -1.97, "HSE06-D3(BJ)": -2.09, "rev-vdW-DF2": -1.59, "RPBE": -1.16}, {"member": "SiHCl₃(g) → SiCl₃* + H*", "r²SCAN+rVV10": -1.76, "HSE06-D3(BJ)": -1.94, "rev-vdW-DF2": -1.42, "RPBE": -0.72}, {"member": "SiH₂Cl₂(g) → SiHCl₂* + H*", "note": "In RPBE another of its products lies lower.", "r²SCAN+rVV10": -1.76, "HSE06-D3(BJ)": -1.89, "rev-vdW-DF2": -1.39, "RPBE": -0.77}, {"member": "SiH₃CH₃(g) → SiH₂CH₃* + H*", "r²SCAN+rVV10": -1.61, "HSE06-D3(BJ)": -1.69, "rev-vdW-DF2": -1.23, "RPBE": -0.79}, {"member": "SiH₃Cl(g) → SiH₂Cl* + H*", "r²SCAN+rVV10": -1.64, "HSE06-D3(BJ)": -1.73, "rev-vdW-DF2": -1.27, "RPBE": -0.81}, {"member": "SiH₄(g) → SiH₃* + H*", "r²SCAN+rVV10": -1.54, "HSE06-D3(BJ)": -1.6, "rev-vdW-DF2": -1.16, "RPBE": -0.83}, {"member": "Si₂H₆(g) → Si₂H₅* + H*", "r²SCAN+rVV10": -1.79, "HSE06-D3(BJ)": -1.95, "rev-vdW-DF2": -1.41, "RPBE": -0.78}, {"member": "Si₃H₈(g) → SiH(SiH₃)₂* + H*", "r²SCAN+rVV10": -2.05, "HSE06-D3(BJ)": -2.31, "rev-vdW-DF2": -1.65, "RPBE": -0.69}, {"member": "Si₃H₈(g) → Si₃H₇* + H*", "r²SCAN+rVV10": -1.97, "HSE06-D3(BJ)": -2.17, "rev-vdW-DF2": -1.53, "RPBE": -0.64}, {"member": "SnH₄(g) → SnH₃* + H*", "note": "Its own record lists a doubt.", "r²SCAN+rVV10": -1.91, "HSE06-D3(BJ)": -2.0, "rev-vdW-DF2": -1.54, "RPBE": -1.15}], "agreement": {"margin": 0.03, "all methods but RPBE": {"on_each_member's_sign": {"agree": 24, "disagree": 0}, "on_each_pair's_order": {"agree": 223, "disagree": 7, "too_close_to_tell": 46}}, "all methods": {"on_each_member's_sign": {"agree": 24, "disagree": 0}, "on_each_pair's_order": {"agree": 120, "disagree": 124, "too_close_to_tell": 32}}, "HSE06-D3(BJ) against r²SCAN+rVV10": {"on_each_member's_sign": {"agree": 24, "disagree": 0}, "on_each_pair's_order": {"agree": 232, "disagree": 3, "too_close_to_tell": 41}, "mean_difference": -0.0821, "mean_absolute_difference_as_percent_of_the_mean_size": 6.1, "mean_absolute_difference_in_changes_between_members_as_percent_of_their_mean_size": 39.5}, "rev-vdW-DF2 against r²SCAN+rVV10": {"on_each_member's_sign": {"agree": 24, "disagree": 0}, "on_each_pair's_order": {"agree": 231, "disagree": 0, "too_close_to_tell": 45}, "mean_difference": 0.38, "mean_absolute_difference_as_percent_of_the_mean_size": 21.7, "mean_absolute_difference_in_changes_between_members_as_percent_of_their_mean_size": 9.6}, "RPBE against r²SCAN+rVV10": {"on_each_member's_sign": {"agree": 24, "disagree": 0}, "on_each_pair's_order": {"agree": 129, "disagree": 101, "too_close_to_tell": 46}, "mean_difference": 0.922, "mean_absolute_difference_as_percent_of_the_mean_size": 52.6, "mean_absolute_difference_in_changes_between_members_as_percent_of_their_mean_size": 101.3}}}]}